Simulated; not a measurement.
{"material": "amorphous SiO₂/largely crystalline HfO₂ with an oxide layer of 50% Ce and 50% Li", "family": "dipole layers between amorphous silica and largely crystalline hafnia", "design": {"dopant": "Li", "codopant": "Ce", "share": 50}, "added_cations_1e14_per_cm2": {"Ce": 3.63, "Li": 3.63}, "method": "Learned potentials made this structure. NEP89 quenched the two films, and PET-MAD relaxed them, and then, with every mass set to 25 u, melted the middle of the stack at 5000 K, held it at 3200 K for 4.5 ps, cooled it to 1400 K in 9 ps and then to 100 K, and relaxed it. r²SCAN at 500 eV (PAW, Γ point, dipole correction) then relaxed it for up to 12 steps, towards 0.12 eV/Å. Atoms tagged 0 stayed where the potentials put them, and those tagged 2 moved as one body. The undoped stacks' and crystalline oxides' values were calculated beforehand in the DFT code, with the same PAW files. A threshold shift is the vacuum step of a blank, which is the same stack with a layer of HfO₂, less this stack's.", "check_against_measurements": "This method missed its check: for six elements, differences between mean shifts were 0.32 V off, where 0.25 was allowed and predicting no change gives 0.44. That supports a large change's direction, and not its size. The other quantities are unchecked. No measured shift was compared for Ce. No measured shift was compared for Li.", "limits": "There is no silicon channel, gate metal or fixed charge, and the layer was put at the interface by hand. The potentials have no explicit long-range electrostatics. PET-MAD's energies favour large dipoles more than r²SCAN's do, so it probably exaggerates differences between layers. The slab's free faces can set its gap. The melt's height is fixed by an assumed volume for each oxide, which the added thickness mostly repeats.", "note": "This is one small glass. Its step scatters from glass to glass by 0.6 to 1.2 V, depending on the layer, so only the mean of many is a prediction. A state's shares are as the DFT code divides it among the atoms, and another division would give other shares.", "zero_of_the_shifts": "The blank only adds HfO₂ to HfO₂, which should shift nothing, yet its vacuum step lies 0.26 ± 0.05 V from that of the stack with no layer, for an unknown cause. So the zero of these shifts is unsure by about that much, and those from the blank were mostly more negative than the measured ones.", "threshold_shift_of_all_cells_V": {"mean": -0.729, "standard_error": 0.064, "cells": 121, "mean_from_the_stack_with_no_layer": -0.467}, "r2SCAN": {"vacuum_step_hafnia_less_silica_eV": 1.159, "slab_gap_eV": 0.921, "highest_filled_state_shares": {"Si": 0.0, "O": 0.96, "Hf": 0.04, "Li": 0.0, "Ce": 0.0}, "lowest_empty_state_shares": {"Si": 0.0, "O": 0.04, "Hf": 0.0, "Li": 0.0, "Ce": 0.96}, "threshold_shift_V": -2.687, "largest_force_left_eV_per_angstrom": 0.109, "dopants": {"Ce": {"effective_coordination_number": 5.0, "oxygen_bond_angstrom": 2.219, "share_of_its_oxygens_on_Si": 0.4, "share_of_its_oxygens_on_Hf": 0.65}, "Li": {"effective_coordination_number": 3.13, "oxygen_bond_angstrom": 1.953, "share_of_its_oxygens_on_Si": 0.77, "share_of_its_oxygens_on_Hf": 0.38}}, "Si_O_Si_bridges": 40, "oxygens_on_one_Si": 16, "O_O_bonds": 0}, "structure_from_the_learned_potentials": {"cell_angstrom": [10.5, 10.5, 28.0], "elements": "Si O O O O O O O O O Si O Si O O Si Si Si O O O O Si O O O O O Si O O Si O O O Si Si O O O O O O O O Si O Si O O Si Si Si O Si Si Si Si O O Si O O Si O O O Si O O Si O O O Hf Hf Hf O O Hf Hf O O O O Hf O O O Hf O O Hf O O O Hf O O Hf Hf Hf O Hf O O O O Hf O Hf O O O Hf Hf O O O O Hf O Hf O Hf O O O O Hf O O O O O O O Hf O O O O Hf Hf O O O Li O O O Ce O Li Li O O Li O Ce Ce Ce", "tags": "101111111000101100001001001001001111110001001000101111111000110011000111211211111111222211121212121221211221222221112122212122121222112111211222111111111111111111", "positions_angstrom": [[0.822, 3.648, 14.8], [1.604, 3.578, 8.487], [9.006, 1.749, 9.324], [0.747, 2.182, 10.597], [1.604, 5.05, 14.861], [8.18, 9.872, 9.897], [5.538, 6.717, 13.071], [7.901, 8.014, 11.725], [3.059, 9.603, 10.005], [5.848, 6.997, 8.85], [1.526, 3.075, 6.954], [8.261, 9.441, 5.222], [9.674, 2.618, 10.509], [1.726, 1.472, 6.888], [3.171, 3.138, 10.872], [10.432, 10.24, 13.506], [8.939, 3.014, 5.869], [4.393, 4.19, 6.896], [9.164, 0.213, 7.346], [5.529, 4.785, 5.837], [8.857, 2.491, 11.894], [5.599, 0.946, 6.051], [9.341, 0.075, 5.728], [1.464, 0.18, 13.073], [7.541, 5.536, 7.407], [2.897, 3.779, 6.29], [7.997, 4.946, 12.578], [0.413, 10.182, 5.466], [8.28, 0.438, 8.666], [7.272, 8.44, 14.625], [4.138, 5.215, 8.129], [7.196, 8.347, 5.855], [1.48, 5.67, 11.578], [9.805, 0.93, 14.377], [9.707, 9.929, 12.076], [2.474, 1.04, 14.04], [2.262, 8.646, 8.91], [10.217, 3.839, 13.613], [1.435, 9.415, 7.706], [3.192, 10.084, 5.818], [8.231, 4.339, 5.165], [0.099, 8.917, 14.42], [5.116, 2.912, 7.591], [6.744, 0.899, 8.381], [8.535, 6.566, 9.383], [7.1, 5.345, 5.847], [7.702, 2.66, 6.892], [7.386, 6.855, 8.351], [3.338, 7.681, 8.163], [7.171, 6.848, 5.167], [2.061, 2.65, 9.791], [4.304, 6.594, 8.875], [4.289, 2.249, 11.725], [9.651, 4.17, 10.055], [3.947, 0.361, 9.418], [8.184, 9.618, 11.562], [8.676, 3.532, 13.16], [1.708, 10.411, 6.45], [7.702, 8.119, 7.384], [9.097, 1.572, 5.077], [4.304, 7.723, 13.447], [5.298, 3.251, 12.435], [4.488, 10.1, 8.047], [6.295, 1.896, 7.189], [1.502, 7.669, 9.996], [3.636, 1.3, 12.891], [5.653, 8.899, 5.872], [4.717, 10.113, 6.438], [10.487, 3.394, 6.38], [2.821, 1.43, 9.039], [2.46, 6.813, 11.123], [3.833, 6.327, 10.387], [4.581, 5.902, 22.923], [7.892, 2.185, 17.569], [7.681, 6.952, 13.447], [6.019, 9.405, 21.396], [9.266, 1.44, 16.257], [4.782, 5.184, 15.233], [3.398, 7.535, 14.789], [6.361, 10.174, 14.377], [5.056, 5.867, 17.096], [5.579, 1.378, 15.349], [8.914, 7.968, 17.842], [5.81, 2.475, 19.381], [2.139, 5.904, 22.872], [0.769, 2.404, 21.391], [9.831, 9.404, 22.923], [4.905, 0.655, 21.105], [4.952, 3.414, 17.279], [7.134, 9.018, 17.346], [8.797, 6.227, 15.004], [10.154, 7.654, 21.108], [3.349, 8.901, 16.365], [4.906, 7.653, 21.109], [3.935, 7.384, 17.642], [10.155, 4.155, 21.107], [0.347, 7.726, 18.32], [2.139, 2.404, 22.864], [7.001, 4.683, 16.696], [8.685, 4.153, 22.5], [6.022, 2.404, 21.401], [7.19, 3.729, 18.498], [9.831, 5.904, 22.923], [8.471, 6.083, 16.909], [5.551, 5.284, 19.03], [4.905, 4.153, 21.109], [2.18, 0.652, 20.909], [2.924, 0.132, 15.266], [0.77, 5.905, 21.397], [2.139, 9.408, 22.869], [3.433, 4.152, 22.497], [7.39, 2.407, 22.879], [7.433, 4.15, 20.916], [3.237, 10.122, 18.012], [3.924, 3.778, 19.094], [0.582, 4.34, 18.145], [7.432, 0.659, 20.916], [0.75, 2.573, 19.196], [7.432, 7.654, 20.915], [4.58, 9.403, 22.92], [3.433, 0.652, 22.494], [6.192, 9.775, 18.888], [6.019, 5.903, 21.399], [1.91, 2.484, 14.478], [3.434, 7.652, 22.498], [7.39, 9.407, 22.869], [9.886, 6.929, 12.922], [2.183, 4.156, 20.91], [6.638, 7.107, 17.013], [8.684, 7.653, 22.499], [9.833, 2.402, 22.92], [10.154, 0.653, 21.105], [4.797, 9.267, 13.434], [0.746, 6.028, 19.317], [4.58, 2.401, 22.923], [3.302, 1.949, 18.767], [0.845, 9.41, 19.303], [1.608, 0.711, 18.686], [7.39, 5.905, 22.871], [7.845, 10.459, 16.153], [8.97, 4.714, 18.412], [2.182, 7.654, 20.914], [0.77, 9.404, 21.395], [8.685, 0.653, 22.499], [5.367, 9.495, 16.302], [7.189, 10.446, 12.536], [2.59, 4.647, 17.971], [8.856, 4.72, 8.559], [0.064, 6.089, 16.907], [0.226, 0.664, 17.263], [4.799, 1.059, 10.61], [0.723, 6.968, 14.857], [1.444, 8.242, 16.755], [3.597, 7.869, 19.445], [3.159, 9.807, 12.157], [3.052, 7.764, 12.299], [0.071, 3.316, 16.241], [5.599, 5.055, 12.064], [7.858, 2.934, 14.407], [9.846, 6.128, 11.122], [5.73, 3.417, 14.985], [5.076, 0.971, 17.785]]}, "structure_after_r2SCAN": {"cell_angstrom": [10.5, 10.5, 28.0], "elements": "Si O O O O O O O O O Si O Si O O Si Si Si O O O O Si O O O O O Si O O Si O O O Si Si O O O O O O O O Si O Si O O Si Si Si O Si Si Si Si O O Si O O Si O O O Si O O Si O O O Hf Hf Hf O O Hf Hf O O O O Hf O O O Hf O O Hf O O O Hf O O Hf Hf Hf O Hf O O O O Hf O Hf O O O Hf Hf O O O O Hf O Hf O Hf O O O O Hf O O O O O O O Hf O O O O Hf Hf O O O Li O O O Ce O Li Li O O Li O Ce Ce Ce", "tags": "101111111000101100001001001001001111110001001000101111111000110011000111211211111111222211121212121221211221222221112122212122121222112111211222111111111111111111", "positions_angstrom": [[0.736, 3.654, 14.631], [1.604, 3.578, 8.487], [9.049, 1.703, 9.311], [0.724, 2.241, 10.636], [1.551, 5.032, 14.737], [8.138, 9.813, 9.823], [5.368, 6.715, 12.897], [7.776, 7.966, 11.643], [3.062, 9.561, 9.993], [5.848, 6.997, 8.85], [1.526, 3.075, 6.954], [8.261, 9.441, 5.222], [9.639, 2.61, 10.496], [1.726, 1.472, 6.888], [3.188, 3.16, 10.815], [10.38, 10.22, 13.367], [8.939, 3.014, 5.869], [4.393, 4.19, 6.896], [9.164, 0.213, 7.346], [5.529, 4.785, 5.837], [8.765, 2.468, 11.836], [5.599, 0.946, 6.051], [9.341, 0.075, 5.728], [1.409, 0.148, 12.907], [7.541, 5.536, 7.407], [2.897, 3.779, 6.29], [7.841, 4.888, 12.487], [0.413, 10.182, 5.466], [8.28, 0.438, 8.666], [7.057, 8.401, 14.542], [4.138, 5.215, 8.129], [7.196, 8.347, 5.855], [1.378, 5.612, 11.466], [9.756, 0.938, 14.187], [9.638, 9.867, 11.955], [2.378, 1.031, 13.901], [2.259, 8.628, 8.885], [10.136, 3.924, 13.434], [1.435, 9.415, 7.706], [3.192, 10.084, 5.818], [8.231, 4.339, 5.165], [0.047, 8.915, 14.293], [5.116, 2.912, 7.591], [6.744, 0.899, 8.381], [8.575, 6.582, 9.34], [7.1, 5.345, 5.847], [7.702, 2.66, 6.892], [7.386, 6.855, 8.351], [3.353, 7.687, 8.126], [7.171, 6.848, 5.167], [2.036, 2.649, 9.798], [4.299, 6.6, 8.864], [4.276, 2.231, 11.662], [9.569, 4.141, 9.997], [3.914, 0.343, 9.409], [8.109, 9.554, 11.475], [8.584, 3.518, 13.09], [1.708, 10.411, 6.45], [7.702, 8.119, 7.384], [9.097, 1.572, 5.077], [4.141, 7.705, 13.32], [5.306, 3.202, 12.376], [4.488, 10.1, 8.047], [6.295, 1.896, 7.189], [1.449, 7.635, 9.896], [3.576, 1.285, 12.787], [5.653, 8.899, 5.872], [4.717, 10.113, 6.438], [10.487, 3.394, 6.38], [2.734, 1.373, 9.076], [2.354, 6.767, 11.031], [3.77, 6.32, 10.352], [4.33, 5.839, 22.723], [7.665, 2.176, 17.351], [7.452, 6.922, 13.37], [5.769, 9.342, 21.197], [9.063, 1.477, 16.016], [4.798, 5.24, 15.009], [3.258, 7.509, 14.668], [6.185, 10.18, 14.215], [4.864, 5.823, 16.935], [5.402, 1.359, 15.151], [8.743, 7.971, 17.604], [5.566, 2.439, 19.156], [1.888, 5.841, 22.672], [0.518, 2.341, 21.191], [9.581, 9.341, 22.723], [4.654, 0.592, 20.905], [4.652, 3.414, 17.028], [6.979, 8.999, 17.057], [8.507, 6.106, 14.875], [9.903, 7.591, 20.909], [3.178, 8.863, 16.245], [4.655, 7.59, 20.91], [3.772, 7.362, 17.493], [9.904, 4.092, 20.907], [0.146, 7.686, 18.163], [1.888, 2.341, 22.665], [6.793, 4.654, 16.637], [8.434, 4.09, 22.3], [5.772, 2.341, 21.202], [7.042, 3.685, 18.403], [9.581, 5.84, 22.723], [8.266, 6.051, 16.781], [5.348, 5.214, 18.863], [4.654, 4.09, 20.909], [1.93, 0.589, 20.71], [2.781, 0.148, 15.159], [0.519, 5.842, 21.197], [1.888, 9.345, 22.67], [3.182, 4.088, 22.297], [7.139, 2.344, 22.679], [7.182, 4.086, 20.716], [3.045, 10.076, 17.87], [3.692, 3.737, 18.911], [0.405, 4.295, 17.966], [7.182, 0.596, 20.716], [0.528, 2.529, 19.003], [7.181, 7.591, 20.715], [4.329, 9.34, 22.721], [3.182, 0.589, 22.295], [6.044, 9.831, 18.567], [5.768, 5.84, 21.199], [1.797, 2.486, 14.267], [3.183, 7.589, 22.298], [7.139, 9.344, 22.67], [9.703, 6.914, 12.908], [1.932, 4.092, 20.711], [6.442, 7.077, 16.905], [8.433, 7.59, 22.299], [9.582, 2.339, 22.72], [9.903, 0.59, 20.905], [4.636, 9.245, 13.244], [0.515, 5.975, 19.13], [4.33, 2.338, 22.724], [3.061, 1.924, 18.533], [0.6, 9.379, 19.101], [1.373, 0.672, 18.487], [7.139, 5.842, 22.672], [7.668, 10.477, 15.854], [8.812, 4.66, 18.248], [1.931, 7.59, 20.715], [0.519, 9.341, 21.195], [8.434, 0.59, 22.3], [5.178, 9.476, 16.085], [7.103, 10.41, 12.409], [2.397, 4.669, 17.8], [8.971, 4.836, 8.478], [-0.138, 6.056, 16.724], [0.002, 0.677, 17.048], [4.804, 1.072, 10.542], [0.602, 6.934, 14.769], [1.281, 8.178, 16.61], [3.375, 7.779, 19.294], [3.044, 9.757, 12.074], [2.86, 7.737, 12.217], [-0.047, 3.307, 16.042], [5.44, 5.018, 12.001], [7.87, 2.902, 14.392], [9.721, 6.022, 11.172], [5.647, 3.404, 14.908], [4.857, 0.949, 17.58]]}, "run_times": ["melt and quench of 2 cells with the learned potential PET-MAD, 64 runs (162 atoms): 2,129 to 5,358 s each on 4 vCPUs (AMD EPYC, Intel Xeon).", "r²SCAN relaxation, 128 runs (162 atoms): 332 to 5,263 s each on 16 vCPUs (AMD EPYC, Intel Xeon).", "HSE06 single point, 4 runs (162 atoms): 456 to 1,578 s each on 16 vCPUs (AMD EPYC, Intel Xeon)."]}